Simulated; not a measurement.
{"formula": "Ba2NbSbO6", "space_group": "Pmmn", "property": "band gap", "method": {"name": "HSE06, without phonons or spin–orbit coupling, but for the values that name the coupling", "program": "dft", "known_error": "In our tests on 25 oxides of early transition metals to which it gave 2 to 4 eV, HSE06 missed the measured gap, mostly an edge of absorption, by 0.4 eV on average, and was usually too wide."}, "notes": ["The change that spin–orbit coupling makes to the gap is from HSE06 made self-consistent with it.", "Coordinates of k are in the reciprocal axes of the conventional cell."], "structure": {"origin_choice": 2, "cell": {"a": 6.048, "b": 8.28, "c": 6.477}, "sites": [["Ba", "4e", 0.25, 0.5066, 0.2396], ["Nb", "2a", 0.25, 0.25, 0.769], ["Sb", "2b", 0.25, 0.75, 0.7797], ["O", "4e", 0.25, 0.0149, 0.8211], ["O", "4f", 0.0164, 0.25, 0.5835], ["O", "4f", 0.5004, 0.25, 0.0215]], "relaxed_in": "r²SCAN", "starting_structure": "a calculated one from the Alexandria database"}, "values": {"band_gap_eV": 3.16, "gap_type": "direct", "valence_top_at": "zone-boundary point k = (0, 0, 0.5)", "conduction_bottom_at": "zone-boundary point k = (0, 0, 0.5)", "least_direct_gap_eV": 3.16, "band_gap_with_spin_orbit_eV": 3.14, "least_direct_gap_with_spin_orbit_eV": 3.14}, "ground_state": {"method": "r²SCAN", "program": "dft", "energy_above_hull_meV_per_atom": 90, "band_gap_eV": 2.44, "band_gap_with_spin_orbit_eV": 2.42, "magnetic_order": "none"}, "run_times": {"this_property": ["HSE06 single point with band energies, 2 runs (20 atoms): 21 s (18 k-points, bands at 1 k-point) and 27 s (36 k-points, bands at 5 k-points) on 16 vCPUs (AMD EPYC).", "HSE06+SOC single point with band energies (20 atoms, 18 k-points, bands at 1 k-point): 53 s on 32 vCPUs (AMD EPYC).", "Together these used 41 vCPU-minutes."]}}